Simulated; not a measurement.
{"formula": "Ba4ZrO6", "space_group": "R-3c", "property": "surface energy and band edges", "of": {"face": "(0 1 -1 2)", "termination": "half a plane of Ba, with O at 0.80 Å beneath it as cut"}, "method": {"name": "r²SCAN on a slab, with HSE06 for the band edges that are marked so", "program": "dft", "known_error": "In our tests on ten faces, ionisation energies were on average 0.4 eV off in HSE06 and 0.8 in r²SCAN, and up to 1.1 and 1.7 too low (MgO), and seven faces' affinities 0.3 and 0.4 eV off on average, and up to 0.9 and 1.2; the surface energy is untested."}, "notes": ["The cut leaves half of one plane on each side, and a face that ends in a whole plane can have very different values.", "The cut breaks 23.4 Ba–O (2.64 to 2.97 Å) bonds per nm², for the two new faces together.", "The slab is bare and stoichiometric. A learned potential (PET-OMat) chose its cut and starting positions, from which r²SCAN relaxed it, with its middle held. A reconstruction may have been missed.", "The remaining notes are on the crystal's structure and ground state.", "The gap in r²SCAN is typically 20 to 30% too narrow, by our tests."], "values": {"surface_energy_J_per_m2": 0.84, "ionisation_energy_eV": 2.64, "electron_affinity_eV": -0.95, "ionisation_energy_hse06_eV": 3.21, "electron_affinity_hse06_eV": -1.37, "tensile_surface_stress_averaged_over_directions_N_per_m": 0.5, "outer_atoms_move_out_from_slab_middle_A": {"Ba": {"least": -0.42, "greatest": 0.03}}}, "structure": {"cell": {"a": 10.412, "c": 12.926}, "sites": [["Ba", "6a", 0, 0, 0.25], ["Ba", "18e", 0.3611, 0, 0.25], ["Zr", "6b", 0, 0, 0], ["O", "36f", 0.0234, 0.1772, 0.4036]], "relaxed_in": "r²SCAN", "starting_structure": "a calculated one from the Materials Project", "slab": {"atoms": 66, "thickness_A": 15.8, "surface_cell": {"a": 7.4, "b": 10.41, "gamma": 90.0}}}, "ground_state": {"method": "r²SCAN", "program": "dft", "energy_above_hull_meV_per_atom": 53, "magnetic_order": "none"}, "notes_on_the_results": {"notes": ["The slab's lowest empty level lies 1.5 eV below the crystal's conduction band. It isn't counted as a state of the face, since it is bound by under 0.7 eV, if at all, and so probably spreads into the vacuum.", "Another cut of this face gives 0.92 J/m², as the mean of its two sides.", "Another cut of this face gives 0.8 J/m², as the mean of its two sides."]}, "run_times": {"this_property": ["The learned potential PET-OMat, first guess at the structure, which DFT may not use (22 atoms): 9 s on 4 vCPUs (AMD EPYC).", "The learned potential PET-OMat, screening and relaxations of candidate slabs, 3 runs (at most 128 atoms): from 2.0 min (1 face) to 4.8 min (12 faces) on 16 vCPUs, summing to 8.8 min.", "r²SCAN relaxation in a fixed cell (44 atoms, 6 k-points, cell with vacuum, 5 steps): 17 s on 16 vCPUs (AMD EPYC).", "r²SCAN single point, 3 runs: from 15 s (22 atoms, 36 k-points) to 74 s (44 atoms, 6 k-points, cell with vacuum) on 4 vCPUs, summing to 1.8 min.", "r²SCAN relaxation in a fixed cell, 12 runs (cell with vacuum): from 26 s (66 atoms, 6 k-points, 6 steps) to 86 s (66 atoms, 9 k-points, 8 steps) on 16 vCPUs (AMD EPYC), summing to 9.2 min.", "r²SCAN single point, 20 runs: from 10 s (44 atoms, 16 k-points) to 43 s (66 atoms, 9 k-points, cell with vacuum) on 16 vCPUs (AMD EPYC), summing to 7.9 min.", "r²SCAN single point, 4 runs: from 19 s (22 atoms, 30 k-points) to 40 s (44 atoms, 4 k-points, cell with vacuum) on 4 vCPUs (AMD EPYC), summing to 2.1 min.", "r²SCAN single point with band energies, 6 runs (66 atoms, cell with vacuum): from 43 s (6 k-points, bands at 17 k-points) to 98 s (9 k-points, bands at 20 k-points) on 16 vCPUs, summing to 7.1 min.", "r²SCAN single point with band energies (22 atoms, 3×3×3 k-mesh, bands at 1 k-point): 12 s on 4 vCPUs (AMD EPYC).", "HSE06 single point with band energies (22 atoms, 3×3×3 k-mesh, bands at 2 k-points): 25 s on 16 vCPUs (AMD EPYC).", "HSE06 single point, 6 runs (44 atoms, 4 k-points, cell with vacuum): 52 to 91 s each on 16 vCPUs (AMD EPYC), summing to 6.4 min.", "Together these used 11 vCPU-hours.", "These runs were for 7 cuts of its faces together."]}}